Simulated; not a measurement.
{"formula": "RbBaTaSe4", "space_group": "P2_1/m", "property": "orbital make-up of the electronic states", "method": {"name": "r²SCAN+rVV10, with Löwdin's projections of the states", "program": "our DFT code", "known_error": "In our tests on 61 crystals, our DFT code and VASP agreed within 0.05 eV on a centre and 1 point on a share nine times in ten, but another choice of orbitals often changes a share by 10 to 60% of itself, and typically moves a centre by 0.1 eV, or by 0.3 for an early metal's d and 0.7 for a metal's p."}, "notes": ["Our DFT code projects the states on free atoms' orbitals, made orthogonal by Löwdin's method, and our own script averages over energy, so counts and shares are approximate.", "A shell's centre is the mean energy of the middle 80% of its filled states, over all its element's atoms, and its marks are the means around their 10% and 90% points. Its count includes its share of the bonds, so a formally empty shell has one too.", "Energies are from the valence-band top, and states are counted down to −17 eV. A shell may have gaps between its marks, so its centre is a mean and needn't be a level. Weight in a distant band can pull a mark far out, and the centre too.", "The shares of the highest filled and the lowest empty state are means over any states that are degenerate with them. Those within 0.3 eV can differ, since a flatter band nearby can outweigh that state.", "The rest of the states lies in shells that aren't named, such as most elements' outer s, or in no orbital, as between the atoms. Most metals' empty p shells aren't projected on, so their neighbours' counts and shares take in part of that weight.", "The empty d shell of Ba is projected on for the shares, and not for the counts.", "The d shell of Ba is wide enough to take in part of the neighbours' states, so its weight in the filled states can be too high.", "These states are calculated without spin–orbit coupling, which would split Ba 5p, Rb 4p, Se 4p and Ta 5d.", "The remaining notes are on the crystal's structure and ground state.", "The gap in r²SCAN+rVV10 is typically 20 to 30% too narrow, by our tests."], "values": {"filled_shells": {"Rb 4p": {"electrons_per_atom": 6.0, "centre_eV": -10.2, "lower_mark_eV": -10.3, "upper_mark_eV": -10.1}, "Ba 5p": {"electrons_per_atom": 6.0, "centre_eV": -12.32, "lower_mark_eV": -12.8, "upper_mark_eV": -11.4}, "Ta 5d": {"electrons_per_atom": 3.7, "centre_eV": null, "lower_mark_eV": null, "upper_mark_eV": -1.6}, "Se 4p": {"electrons_per_atom": 4.8, "centre_eV": -1.62, "lower_mark_eV": -2.9, "upper_mark_eV": -0.4}}, "shares_within_0.3_eV_of_the_valence_band_top_percent": {"Se 4p": 93, "Ba 5d": 3, "Ta 5d": 2, "the rest": 2}, "shares_within_0.3_eV_of_the_conduction_band_bottom_percent": {"Ta 5d": 58, "Se 4p": 22, "Ba 5d": 11, "the rest": 9}, "shares_of_the_highest_filled_state_percent": {"Se 4p": 95, "Ta 5d": 2, "Ba 5d": 1, "the rest": 2}, "shares_of_the_lowest_empty_state_percent": {"Ta 5d": 64, "Se 4p": 18, "Ba 5d": 9, "the rest": 9}}, "structure": {"cell": {"a": 7.265, "b": 7.211, "c": 9.499, "beta": 108.5}, "sites": [["Rb", "2e", 0.2022, 0.25, 0.4229], ["Ba", "2e", 0.2743, 0.25, 0.9566], ["Ta", "2e", 0.6955, 0.25, 0.7956], ["Se", "2e", 0.8727, 0.25, 0.0564], ["Se", "2e", 0.906, 0.25, 0.6472], ["Se", "4f", 0.482, 0.5106, 0.7435]], "relaxed_in": "r²SCAN+rVV10", "starting_structure": "a calculated one from the Alexandria database"}, "ground_state": {"method": "r²SCAN+rVV10", "program": "our DFT code", "energy_above_hull_meV_per_atom": 0, "magnetic_order": "none"}, "notes_on_the_results": {"notes": ["Part of Ta 5d lies far down, among the s bands, which pull its lower mark down to −7.4 eV, and can pull its centre too, which comes out at −2.27 eV, so neither is given as a value.", "The highest energy at which Rb 4p holds most of the states is −10.09 eV, and the next band begins 6.55 eV above that. The highest energy at which Ba 5p holds most of the states is −12.19 eV, with no empty range between that and the next filled states."]}, "run_times": {"this_property": ["Our DFT code, r²SCAN+rVV10 single point with density of states, 2 runs (14 atoms, 48 k-points, 384-point k-mesh for the density of states): 76 to 81 s each on 16 vCPUs (Intel Xeon).", "Of these, the runs added for the analysis of the shells (methods run: r²SCAN+rVV10) used 20 vCPU-minutes.", "Of these, the runs added for the analysis of the band edges (methods run: r²SCAN+rVV10) used 22 vCPU-minutes.", "A calculation may also rest on runs that weren't added for it."]}}